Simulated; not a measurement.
{"fragment": "O", "formula": "O", "covered_by": "O*, 12 in the cell, or 6.8 a nm²", "face": "Mo(110)", "about": "Part of a network of reactions for the thermal atomic layer deposition of Mo on itself. The slab was cut from the crystal at rev-vdW-DF2's lattice (a = 3.149 Å), and is 6.7 Å thick, with its lowest 50% of atoms held. In rev-vdW-DF2's tests of this slab with Cl, CO and an adatom, a finer k-mesh than the energies' moved an energy of adsorption by up to 0.03 eV (1.5%), a wider cell (where the site was the same) by 0.02 eV (0.8%), and more held layers by 0.02 eV (0.9%), where the percentages are of those energies' mean size. ", "method": "Plane-wave PAW DFT in our DFT code. rev-vdW-DF2 made the structures and vibrations, from starts that learned potentials proposed, and r²SCAN+rVV10, optB88-vdW and RPBE are single points on those structures. optB88-vdW is close kin to rev-vdW-DF2, so their agreement shows little. RPBE has no dispersion, so it binds large fragments too weakly, to the slab and to each other. A star marks what is adsorbed. Energies are electronic, with no zero-point energy unless they say so. PET-MAD ran with D3 dispersion. The slab is Mo100, with its lowest 50 atoms held, in a cell of 1.75 nm² by 20 Å, with a dipole correction. Its k-mesh is 2×2 shifted for structures and 3×3 for energies, which are extrapolated from a Gaussian smearing of 0.2 eV. Each energy had a search for lower electronic states. rev-vdW-DF2's also tested for a magnet, and the other methods have spin only where it found one. In a bond or a structure the slab's atoms are marked (s) and the layer's (l), and z is from the slab's highest atom under the layer alone. Atoms count as bonded within 1.22 times the sum of their covalent radii plus 0.1 Å, and hollows of different stacking aren't told apart. Wavenumbers are with the slab held still, so by the reduced mass the stretch of a bond to one of its atoms is too low, by up to about half where that atom is much the lighter. The layer is held still too, so the stretch of a heavy atom's bond to one of its light atoms can be several times too low. The layer's copies are spectators, and whatever the equation names is added to them. Every structure has that same count, which stay whole on the slab but are arranged anew, and its energy is taken against the layer alone, as its own search arranged it, which needn't be the lowest way. What is added can squeeze the spectators into the rest of a small cell, which can cost more than on a wide face at this coverage. Only a metal atom that is added, bare or in a complex, may bond to spectators, and not if one of its ligands is their like. Any other bond to one counts as another species, and so as another step. Whether such a layer would form, or last at a process's temperature, isn't tested here.", "the_layer_alone_in_rev-vdW-DF2": {"copies_by_their_bonds": {"O to 3 Mo": 12}}, "known_errors": ["Against 9 binding energies of H, O and small molecules on Ru, Rh and Ir, derived from measurements, the mean absolute error was 0.33 eV (29% of the mean size) in rev-vdW-DF2, 0.49 (43%) in r²SCAN+rVV10, 0.33 (29%) in optB88-vdW and 0.29 (25%) in RPBE. In rev-vdW-DF2, all of them were too strong. RPBE's error is mostly that of NH₃ and two alkanes, which it binds too weakly or not at all. In rev-vdW-DF2, 7 differences between them of over 0.2 eV (0.61 on average) were 25% off, and 100% had the right sign. So rev-vdW-DF2 missed our pass mark (0.2 eV and 25%, with differences under 50% off and 85% right in sign). Trends between faces are barely tested. No measured case had a halogen, a precursor or a large ligand, or was on Mo or a compound.", "That check is of clean faces. Among spectators only two values were checked, water's binding among O on Ru and CO's barrier to burning among O on Rh (with 0.44 of a layer, against the measured 0.5), and the mean absolute error was 0.18 eV (20% of the mean size) in rev-vdW-DF2, 0.33 (37%) in r²SCAN+rVV10, 0.18 (21%) in optB88-vdW and 0.27 (30%) in RPBE. These are too few for a pass.", "A lower arrangement may exist. A fragment that is no step's reactant has seldom had such a start.", "Of 161 random states and tops on covered faces, a search twice as long from another seed found one lower by over 0.1 eV for 29 (18%), by 1.12 eV at most, and only a higher one for 25. It found one for 1 of the 2 that had none.", "In 14 random cases with no spin in the narrower cells, VASP's r²SCAN+rVV10 gave the saddles' heights over their two ends within 0.008 eV of this program's on average (1.0% of their mean size), and 0.04 eV at worst."], "search": "The learned potential PET-MAD relaxed 69 starts, and then 32 changes to the lowest. Another learned potential relaxed the lowest again. DFT relaxed 5 of the proposed structures.", "reaction": "H2O(g) → O* + H2(g)", "its_energy_eV": {"covered": {"rev-vdW-DF2": -1.44, "r²SCAN+rVV10": -1.53, "optB88-vdW": -1.51, "RPBE": -0.97, "range": "0.56 eV, 41% of their mean size (0.09 eV without RPBE)", "signs": "agree"}, "clean": {"rev-vdW-DF2": -1.82, "r²SCAN+rVV10": -1.92, "optB88-vdW": -1.91, "RPBE": -1.41}}, "rise_from_the_clean_face_eV": {"rev-vdW-DF2": 0.39, "r²SCAN+rVV10": 0.38, "optB88-vdW": 0.4, "RPBE": 0.43, "range": "0.05 eV, 12% of their mean size (0.02 eV without RPBE)", "signs": "agree"}, "in_rev-vdW-DF2": {"bonded": "O to 3 Mo", "bonded_on_the_clean_face": "O to 3 Mo", "bonds_to_the_slab_Å": {"O1–Mo(s)": [2.02, 2.02, 2.06]}, "bader_charge_e": -1.07, "work_function_eV": {"the_layer_alone": 5.25, "with_it": 5.26}, "wavenumbers_cm-1": "328 403 480", "to_the_nearest_spectators_Å": ["O1–O(l) 3.39", "O1–O(l) 3.44", "O1–O(l) 3.93"], "structure_Å": "O1 0.00 0.00 1.05; Mo(s) -0.31 -1.68 -0.02; Mo(s) -1.34 0.90 -0.23; Mo(s) 1.41 0.97 -0.01; O(l) 2.91 1.72 1.05; O(l) -0.66 -3.38 1.02; O(l) 3.83 -0.85 1.02"}, "notes": ["Some of the clean face's values are from a cell of another width."], "run_times": ["a search for a fragment's layers with the learned potential PET-MAD (137 atoms): 3,365 s on 16 vCPUs (AMD EPYC).", "anneals by molecular dynamics, and relaxations with a learned potential, and not DFT (112 atoms): 127 s on one shared H100.", "relaxations with a learned potential, and not DFT, 2 runs (112 to 113 atoms): 1 s each on one shared H100.", "rev-vdW-DF2 relaxation of a slab in our DFT code, 10 runs (112 to 113 atoms): 94 to 372 s each on 16 vCPUs (AMD EPYC, Intel Xeon).", "rev-vdW-DF2 single point on a slab in our DFT code, with a search for lower electronic states, 4 runs (112 to 113 atoms): 80 to 1,375 s each on 16 vCPUs (AMD EPYC, Intel Xeon).", "a search for a fragment's poses with the learned potential PET-MAD (101 atoms): 49 s on 16 vCPUs (AMD EPYC).", "a search for a fragment's poses among spectators with the learned potential PET-MAD (113 atoms): 187 s on 16 vCPUs (AMD EPYC).", "r²SCAN+rVV10 single point on a slab in our DFT code, with a search for lower electronic states, 2 runs (112 to 113 atoms): 247 to 606 s each on 16 vCPUs (AMD EPYC, Intel Xeon).", "optB88-vdW single point on a slab in our DFT code, with a search for lower electronic states, 2 runs (112 to 113 atoms): 95 to 224 s each on 16 vCPUs (AMD EPYC, Intel Xeon).", "RPBE single point on a slab in our DFT code, with a search for lower electronic states, 2 runs (112 to 113 atoms): 91 to 138 s each on 16 vCPUs (AMD EPYC, Intel Xeon).", "rev-vdW-DF2 force constants of an adsorbate by finite differences in our DFT code (113 atoms): 598 s on 16 vCPUs (Intel Xeon)."]}